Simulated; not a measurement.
{"formula": "CuGaOS", "space_group": "P2_1/c", "property": "point defect", "of": {"defect": "Mg on Ga's site"}, "method": {"name": "r²SCAN supercell at one k-point, searched from several starting structures in PBEsol, relaxed in VASP, given its energies by single points in our DFT code, corrected for its size, and set against HSE06's band edges", "program": "VASP 6.6.1 for the supercells' structures, with our DFT code for their energies, our DFT code for the band edges and the permittivity, and pydefect 0.10.1 for the correction", "known_error": "Twenty-four acceptors' levels were 0.26 eV from measured ones on average, and mostly too deep; formation energies were 0.5 eV off for Schottky and Frenkel pairs, nearly all in halides, and a like calculation of neutral oxygen vacancies was 0.8 eV off. All those tests but the oxygen vacancies' had VASP's energies for the supercells, and not our DFT code's. The cells weren't relaxed again in our DFT code, which would usually change the energies only slightly."}, "notes": ["Charges from +1 to −1 were calculated, in a supercell of 64 atoms whose images lie 10.5 Å apart. There, at one mean-value k-point, away from Γ, VASP relaxed eight defect structures with PBEsol, and then, with r²SCAN, the best at each charge that the defect held. A relaxation stops, often at its first step in the second functional, once it is predicted to gain under 4 meV more in the first or 8 meV in the second, and that gain is counted. One that runs out of steps may have up to 50 meV left. The size correction (after Kumagai and Oba) uses a static permittivity of 8.4 to 11.0 by axis, from our DFT code's perturbation theory with r²SCAN. That functional gives this crystal a direct gap of only 0.44 eV, so the permittivity is a rough one, from a coarse k-mesh that avoids the points of high symmetry.", "Only the nearest neighbours are listed, so longer bonds may be left out.", "The remaining notes are on the crystal's structure and ground state.", "r²SCAN puts Cu's and Ag's filled d levels too high, so such a compound's gap is typically 0.6 to 1.1 eV too narrow, and can close."], "caution": "Some of these results are doubtful; see the notes after them.", "structure": {"cell": {"a": 8.685, "b": 5.255, "c": 5.884, "beta": 86.36}, "sites": [["Cu", "4e", 0.0231, 0.2452, 0.4938], ["Ga", "4e", 0.3911, 0.0846, 0.6725], ["O", "4e", 0.468, 0.1907, 0.3785], ["S", "4e", 0.1461, 0.5139, 0.2384]], "relaxed_in": "r²SCAN", "starting_structure": "a calculated one from the Open Quantum Materials Database"}, "values": {"host_band_gap_eV": 1.34, "stable_charges": [0, -1], "transition_levels": [{"charges": "0/-1", "above_valence_band_eV": 0.13, "below_conduction_band_eV": 1.21, "kind": "shallow acceptor"}], "formation_energy_with_fermi_level_at_valence_band_top_eV": {"0": 1.16, "-1": 1.29}, "formation_energy_with_fermi_level_in_mid_gap_eV": 0.62, "growth_for_these_energies": {"favours_the_defect": "most", "chemical_potentials_from_elements_at_0_K_eV": {"Mg": -3.84, "Ga": -1.51}, "in_equilibrium_with": ["the phases into which the crystal would decompose, in its place", "elemental Cu", "solid Cu₃S₂ (structure by analogy)", "solid Ga₂O₃ from the Materials Project", "solid CuGaS₂ from the Materials Project", "solid MgGa₂O₄ from OQMD"]}}, "ground_state": {"method": "r²SCAN", "program": "our DFT code", "energy_above_hull_meV_per_atom": 90, "magnetic_order": "none"}, "notes_on_the_results": {"notes": ["Aligned by the mean electrostatic potential, HSE06's valence-band top lies 0.66 eV below r²SCAN's, and its conduction-band bottom 0.23 eV above r²SCAN's, whose gap is 0.45 eV with the supercell's settings. Unless it is said below, a deep level stays put while those edges move, so its depth changes by that edge's shift.", "The formation energies and levels are from single points in our DFT code with r²SCAN, at the same k-point, on the structures that VASP relaxed: the perfect cell's and the defect's at a charge of −1. The elements' energies are our DFT code's too, as the chemical potentials are. The structures, the spins, the orbitals that decide which states count and the band masses are VASP's. So are r²SCAN's own gap and band edges above.", "The level (0/−1) is shallow: no deeper state of its hole was found by a search that began in PBEsol, and a hydrogen-like model with a calculated band mass of 0.82 free-electron masses binds it by roughly 0.13 eV.", "At a charge of −1, it has 3 O at 1.90 to 1.96 Å and 1 S at 2.37 Å, where Ga had 3 O at 1.85 to 1.91 Å and 1 S at 2.20 Å.", "These energies put the crystal 90 meV per atom above its competing phases of other formulas, so it is taken as level with them, which narrows the chemical potentials' range or fixes them.", "O₂ is taken as no richer than at 1000 K and 1 bar, and all else is at 0 K. With the Fermi level less than 0.05 eV below the conduction-band bottom its energy is below zero, so it would form until it had pushed the Fermi level back. No growth is in equilibrium with so unstable a crystal. Its own atoms' chemical potentials are on average 0.09 eV higher than those that are used, and one element's may be many times that, which would shift the formation energies, but not the levels."]}, "run_times": {"this_property": ["Our DFT code, r²SCAN single point (16 atoms, 36 k-points): 6 s on 4 vCPUs (AMD EPYC 9R45).", "Our DFT code, HSE06 single point (16 atoms, 75 k-points): 1.7 min on 16 vCPUs (Intel Xeon).", "Our DFT code, r²SCAN single point with band energies (16 atoms, 80 k-points, bands at 4 k-points): 20 s on 4 vCPUs (Intel Xeon).", "Our DFT code, r²SCAN DFPT permittivity and Born charges with their ground state (16 atoms, 32 k-points): 90 s on 16 vCPUs (AMD EPYC).", "Our DFT code, r²SCAN DFPT Γ-point phonons with their ground state (16 atoms, 32 k-points): 19 min on 16 vCPUs (Intel Xeon).", "pydefect, finite-size charge corrections, 7 runs: 2 to 3 s each on 4 vCPUs (AMD EPYC), summing to 17 s.", "Our DFT code, r²SCAN single point, 2 runs (64 atoms, 1 k-point): 37 s (charged cell) and 65 s on 4 vCPUs (Intel Xeon).", "Its runs, timed or not, include those on the perfect crystal, and any on an element, but not those behind its hull of competing phases."]}}